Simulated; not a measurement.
{"formula": "BiCu2Te3", "space_group": "Cc", "property": "Bader charges", "method": {"name": "r²SCAN+rVV10, with Bader's analysis of the density", "program": "our DFT code", "known_error": "In our tests on over 100 crystals, our DFT code's and VASP's mean charges of an element differed by 0.01 e in the median, and by about 0.3 e at most, in perchlorates, where our DFT code's match a calculation with all the electrons."}, "notes": ["A Bader charge is not an oxidation state: in a salt it's usually smaller, and in an alloy it also counts how the atoms share the space.", "Our own script averages the atoms' charges, and gives any maximum of the density on a bond between two like atoms of a non-metal or metalloid to those atoms.", "Electrons between the atoms, as in an electride, count as an atom's unless the density has a maximum there.", "The values leave out spin–orbit coupling."], "values": {"mean_charges_e": {"Bi": 0.66, "Cu": 0.21, "Te": -0.36}, "mean_basin_volumes_Å3": {"Bi": 32.0, "Cu": 16.6, "Te": 36.1}}, "structure": {"cell": {"a": 7.119, "b": 14.511, "c": 7.039, "beta": 107.37}, "sites": [["Bi", "4a", 0, 0.0933, 0], ["Cu", "4a", 0.0218, 0.2664, 0.4647], ["Cu", "4a", 0.5154, 0.0755, 0.4634], ["Te", "4a", 0.3838, 0.3826, 0.0678], ["Te", "4a", 0.3836, 0.2184, 0.5907], ["Te", "4a", 0.4315, 0.0792, 0.0872]], "relaxed_in": "r²SCAN+rVV10", "starting_structure": "a calculated one from the Alexandria database"}, "ground_state": {"method": "r²SCAN+rVV10", "program": "our DFT code", "energy_above_hull_meV_per_atom": 102, "magnetic_order": "none"}, "run_times": {"this_property": ["Our DFT code, r²SCAN+rVV10 single point with Bader charges (12 atoms, 270 k-points): 25 s on 16 vCPUs (AMD EPYC)."]}}